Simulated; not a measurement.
{"formula": "SbSI", "space_group": "Pnma", "property": "refractive index and optical absorption", "method": {"name": "r²SCAN+rVV10 by independent particles, moved to HSE06's gap, without excitons, local fields, phonons or spin–orbit coupling", "program": "dft", "known_error": "In our tests on 54 crystals with direct gaps over 1.2 eV, it missed the refractive index measured below the gap by 3% on average, while Abbe numbers were about a quarter too high, and absorption near the edge was often only half the measured."}, "notes": ["Local fields would lower the index and the absorption most for light polarised perpendicular to its chains. If p, d or f levels of Sb and I form a band edge, spin–orbit coupling mixes them, which can brighten a weak or forbidden transition, though not one that parity forbids, and can shrink the spread between polarisations.", "The onsets share the error of HSE06's gap. In our tests on 150 semiconductors to which it gave 1 to 4 eV, HSE06 missed the measured gap by 0.3 eV on average, and was up to about 1 eV too narrow in ionic ones.", "Coordinates of k are in the reciprocal axes of the conventional cell.", "The remaining notes are on the crystal's structure and ground state.", "The gap in r²SCAN+rVV10 is typically 20 to 30% too narrow, by our tests.", "With spin–orbit coupling a gap in r²SCAN+rVV10 is usually too narrow, so it needn't be nearer the real one than the gap without."], "caution": "Some of these results are doubtful; see the notes after them.", "structure": {"cell": {"a": 8.632, "b": 4.086, "c": 10.234}, "sites": [["Sb", "4c", 0.1174, 0.25, 0.1239], ["S", "4c", 0.3459, 0.25, 0.4549], ["I", "4c", 0.0092, 0.25, 0.6731]], "relaxed_in": "r²SCAN+rVV10", "starting_structure": "a measured one from the Crystallography Open Database"}, "values": {"refractive_index_at_long_wavelengths": 3.08, "electronic_permittivity": 9.49, "refractive_index_at_589_nm": 3.63, "refractive_index_at_589_nm_by_polarisation": {"along a": 3.06, "along b": 4.04, "along c": 3.71}, "birefringence_at_long_wavelengths": 0.625, "birefringence_at_589_nm": 0.983, "abbe_number": null, "onset_of_direct_absorption_at_1_per_μm_eV": 2.42, "onset_above_band_gap_eV": 0.15, "onset_of_direct_absorption_at_10_per_μm_eV": 2.58, "direct_absorption_at_589_nm_per_μm": 0, "efficiency_of_an_ideal_solar_cell_0.5_μm_thick_by_direct_absorption_percent": 13.3}, "measured": ["Measured on SbSI (phase not stated): electronic permittivity 10 (along c, 295 K).", "Measured on SbSI (phase not stated): refractive index 3.8 (greatest principal value).", "Measured on SbSI (phase not stated): refractive index 3.2 (single crystal, middle principal value, typical value).", "Measured on SbSI (phase not stated): refractive index 2.7 (least principal value).", "Measured on SbSI (phase not stated): refractive index 3.2 (middle principal value).", "Measured on SbSI (phase not stated): refractive index 3.8 (single crystal, greatest principal value, typical value)."], "ground_state": {"method": "r²SCAN+rVV10", "program": "dft", "energy_above_hull_meV_per_atom": 0, "magnetic_order": "none"}, "notes_on_the_results": {"notes": ["Every transition is moved up by 0.42 eV, which makes the least direct gap 2.39 eV, as in HSE06. The band gap in HSE06 is 2.27 eV, and without phonons nothing is absorbed between the two.", "The transition across r²SCAN+rVV10's least direct gap, at a point near k = (0.25, 0, 0.38), is weak: its Kane energy 2|p|²/m is 0.27 eV, as a mean over polarisations (0.19 along a, 0.00 along b and 0.61 along c). The first transition at that point whose mean Kane energy is 1 eV or more lies 0.13 eV higher.", "Some polarisation reaches 1 per μm at 2.40 eV, and at 2.52 eV all of them do, a spread of 0.12 eV. By axis, it is first reached at 2.47 eV along a, 2.52 eV along b and 2.40 eV along c.", "Up to 9 eV, the mean ε₂, smoothed, has a peak of 16 at 3.4 eV.", "The mean index rises by 0.8788 from 656 to 486 nm, for an Abbe number of 3.0, which doesn't count, since the crystal absorbs at or near those wavelengths.", "Sunlight (AM1.5G) offers 9.4 mA/cm² above the band gap of 2.27 eV, of which a film 500 nm thick on a mirror, with no reflection at its front, absorbs 7.3 by direct transitions. With only the radiative loss of a perfect absorber with that gap, a film's efficiency would be 13.3%.", "Spin–orbit coupling, which is left out, narrows the least direct gap by 0.23 eV, and may move the onsets by as much.", "The remaining notes are on the crystal's structure and ground state.", "Only estimates put some other structures of this formula higher, so one may still be lower. They rest on stored DFT results in the DFT code's r²SCAN, shifted by a fit to the scale of the DFT code's r²SCAN+rVV10. Only the shift depends on structures that a learned potential relaxed."]}, "run_times": {"this_property": ["HSE06 single point with band energies (12 atoms, 32 k-points, bands at 6 k-points): 34 s on 16 vCPUs (AMD EPYC).", "r²SCAN+rVV10 single point with independent-particle optics, 2 runs (12 atoms, 60 k-points): 25 s (1 k-point for the optics, 23 empty bands) and 6.3 min (64 empty bands) on 4 vCPUs (AMD EPYC).", "Together these used 36 vCPU-minutes."]}}